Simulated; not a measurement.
{"material": "amorphous Al₂Zr₂O₇ on GaN", "family": "amorphous insulators on GaN and silicon carbide", "design": {"channel": "GaN", "host": "Zr", "guest": "Al", "share": 0.5, "nitrogen": 0}, "what": "one periodic stack of amorphous Al₂Zr₂O₇ and GaN(0001), with two interfaces", "formula": "Al20Ga120Zr20H18N120O79", "method": "Quenched from the melt with the learned potential PET-MAD, and partly relaxed in r²SCAN with the channel's inner planes held. The barriers use this stack's line-up, HSE06 edges for the channel, and dielectric-dependent PBE0 edges for the vibrating glass. The channel is two mirrored halves, whose backs are capped with hydrogen and face each other across a gap.", "check_against_measurements": {"summary": "Barriers for holes were compared with 18 photoemission values from three groups, mostly of simple oxides on GaN. A change of insulator within one group's values was 0.63 eV off, against 1.03 eV for predicting no change, but among the metal oxides alone it was hardly better than predicting no change. Barriers for electrons failed the same check (1.6 eV off, no better than no change), and oxynitrides, the interface's own dipole and the other properties are unchecked.", "properties": {"barrier for holes": {"bar": "missed, with an error in a change of 0.63 eV, where 0.5 was allowed and predicting no change gives 1.03", "least_change_taken_as_resolved": "0.65 eV"}}, "failed": {"barrier for electrons": "an error in a change of 1.63 eV, against a bar of 0.50 and 1.60 for predicting no change"}}, "known_limit": "Against 12 measured cases on GaN and SiC, ten of this method's conduction edges were within about 0.8 eV, as often high as low. MgO's was about 3 eV too low, and that of an oxide of Al and Ti 1.5 eV too high. So a change in the barrier for electrons between insulators was no better than predicting none.", "caveats": ["By our own rule, a cell is partly crystallised if its cations' strongest Bragg peak is over half a perfect crystal's. Glassy ones have 0.15 to 0.4 of it, and some lie between.", "The hybrid's gaps of these glasses can miss those of real films by about 2 eV either way. Silica's is 9.9 eV against a measured 8.9 (Afanas'ev and Stesmans, 2000), and MgO's barriers on GaN are 2.3 eV for holes and 0.1 for electrons, against a measured 1.2 and 2.8 (Supardan and colleagues, 2019)."], "against_photoemission": "This very pair wasn't compared. In the check's Al₂O₃ on GaN, the insulator's conduction edge over the channel's valence edge is 0.13 eV above the median of 3 series of measurements (whose values span 0.8 eV), and the barrier for holes is within 0.1 eV of the median of 2 series of measurements (whose values span 0.8 eV). In the check's Al₀.₆₄Ti₀.₃₆O₁.₆₈ on GaN, the insulator's conduction edge over the channel's valence edge is 1.55 eV above one group's measured value, and the barrier for holes is 0.66 eV above one group's measured value. In the check's ZrO₂ on GaN, the insulator's conduction edge over the channel's valence edge is 0.32 eV below one group's measured value, and the barrier for holes is 0.75 eV above one group's measured value. This design may miss by another amount.", "quench_ps": 13.8, "partly_crystallised": false, "strongest_bragg_peak_of_the_cations": 0.303, "barriers_ev": {"electrons": 1.66, "holes": 1.517}, "r2scan_gap_at_one_k_point_ev": 2.42, "largest_force_left_ev_angstrom": 0.076, "structure_from_learned_potential": {"lattice_angstrom": [[9.567, 5.524, 0.0], [-9.567, 5.524, 0.0], [0.0, 0.0, 43.986]], "sites_fractional": [["Ga", 0.9977, 0.4982, 0.6395], ["Ga", 0.1701, 0.8341, 0.6396], ["Ga", 0.9935, 0.997, 0.6367], ["Ga", 0.1634, 0.3348, 0.6374], ["Ga", 0.3301, 0.6653, 0.6367], ["Ga", 0.3302, 0.1649, 0.6364], ["Ga", 0.4975, 0.4979, 0.636], ["Ga", 0.6582, 0.8249, 0.6377], ["Ga", 0.4935, 0.9936, 0.6384], ["Ga", 0.6605, 0.3302, 0.6375], ["Ga", 0.836, 0.6664, 0.6369], ["Ga", 0.831, 0.1633, 0.6373], ["N", 0.163, 0.6653, 0.6235], ["N", 0.3322, 0.9981, 0.6228], ["N", 0.161, 0.1656, 0.6235], ["N", 0.3305, 0.4985, 0.6227], ["N", 0.4973, 0.8313, 0.6228], ["N", 0.4969, 0.3315, 0.6223], ["N", 0.6671, 0.6632, 0.6224], ["N", 0.8252, 0.9946, 0.6228], ["N", 0.6622, 0.1629, 0.6243], ["N", 0.8304, 0.4963, 0.6242], ["N", 0.004, 0.8351, 0.6234], ["N", 0.9947, 0.332, 0.6231], ["Ga", 0.1659, 0.6667, 0.5792], ["Ga", 0.333, 0.9991, 0.5788], ["Ga", 0.1658, 0.1667, 0.5789], ["Ga", 0.3329, 0.4998, 0.5785], ["Ga", 0.5001, 0.8334, 0.5787], ["Ga", 0.4999, 0.3332, 0.5784], ["Ga", 0.6671, 0.6665, 0.5785], ["Ga", 0.832, 0.9992, 0.5786], ["Ga", 0.6658, 0.1658, 0.5793], ["Ga", 0.8334, 0.4994, 0.5793], ["Ga", 0.0014, 0.8338, 0.579], ["Ga", 0.9992, 0.3336, 0.5789], ["N", 0.0, 0.5, 0.5643], ["N", 0.1667, 0.8333, 0.5643], ["N", 0.0, 0.0, 0.5643], ["N", 0.1667, 0.3333, 0.5643], ["N", 0.3333, 0.6667, 0.5643], ["N", 0.3333, 0.1667, 0.5643], ["N", 0.5, 0.5, 0.5643], ["N", 0.6667, 0.8333, 0.5643], ["N", 0.5, 0.0, 0.5643], ["N", 0.6667, 0.3333, 0.5643], ["N", 0.8333, 0.6667, 0.5643], ["N", 0.8333, 0.1667, 0.5643], ["Ga", 0.0, 0.5, 0.5198], ["Ga", 0.1667, 0.8333, 0.5198], ["Ga", 0.0, 0.0, 0.5198], ["Ga", 0.1667, 0.3333, 0.5198], ["Ga", 0.3333, 0.6667, 0.5198], ["Ga", 0.3333, 0.1667, 0.5198], ["Ga", 0.5, 0.5, 0.5198], ["Ga", 0.6667, 0.8333, 0.5198], ["Ga", 0.5, 0.0, 0.5198], ["Ga", 0.6667, 0.3333, 0.5198], ["Ga", 0.8333, 0.6667, 0.5198], ["Ga", 0.8333, 0.1667, 0.5198], ["N", 0.1667, 0.6667, 0.5052], ["N", 0.3333, 1.0, 0.5052], ["N", 0.1667, 0.1667, 0.5052], ["N", 0.3333, 0.5, 0.5052], ["N", 0.5, 0.8333, 0.5052], ["N", 0.5, 0.3333, 0.5052], ["N", 0.6667, 0.6667, 0.5052], ["N", 0.8333, 1.0, 0.5052], ["N", 0.6667, 0.1667, 0.5052], ["N", 0.8333, 0.5, 0.5052], ["N", 0.0, 0.8333, 0.5052], ["N", 1.0, 0.3333, 0.5052], ["Ga", 0.1667, 0.6667, 0.4607], ["Ga", 0.3333, 1.0, 0.4607], ["Ga", 0.1667, 0.1667, 0.4607], ["Ga", 0.3333, 0.5, 0.4607], ["Ga", 0.5, 0.8333, 0.4607], ["Ga", 0.5, 0.3333, 0.4607], ["Ga", 0.6667, 0.6667, 0.4607], ["Ga", 0.8333, 1.0, 0.4607], ["Ga", 0.6667, 0.1667, 0.4607], ["Ga", 0.8333, 0.5, 0.4607], ["Ga", 0.0, 0.8333, 0.4607], ["Ga", 1.0, 0.3333, 0.4607], ["N", 0.0, 0.5, 0.4462], ["N", 0.1667, 0.8333, 0.4462], ["N", 0.0, 0.0, 0.4462], ["N", 0.1667, 0.3333, 0.4462], ["N", 0.3333, 0.6667, 0.4462], ["N", 0.3333, 0.1667, 0.4462], ["N", 0.5, 0.5, 0.4462], ["N", 0.6667, 0.8333, 0.4462], ["N", 0.5, 0.0, 0.4462], ["N", 0.6667, 0.3333, 0.4462], ["N", 0.8333, 0.6667, 0.4462], ["N", 0.8333, 0.1667, 0.4462], ["Ga", 0.0, 0.5, 0.4017], ["Ga", 0.1667, 0.8333, 0.4017], ["Ga", 0.0, 0.0, 0.4017], ["Ga", 0.1667, 0.3333, 0.4017], ["Ga", 0.3333, 0.6667, 0.4017], ["Ga", 0.3333, 0.1667, 0.4017], ["Ga", 0.5, 0.5, 0.4017], ["Ga", 0.6667, 0.8333, 0.4017], ["Ga", 0.5, 0.0, 0.4017], ["Ga", 0.6667, 0.3333, 0.4017], ["Ga", 0.8333, 0.6667, 0.4017], ["Ga", 0.8333, 0.1667, 0.4017], ["N", 0.1667, 0.6667, 0.3871], ["N", 0.3333, 1.0, 0.3871], ["N", 0.1667, 0.1667, 0.3871], ["N", 0.3333, 0.5, 0.3871], ["N", 0.5, 0.8333, 0.3871], ["N", 0.5, 0.3333, 0.3871], ["N", 0.6667, 0.6667, 0.3871], ["N", 0.8333, 1.0, 0.3871], ["N", 0.6667, 0.1667, 0.3871], ["N", 0.8333, 0.5, 0.3871], ["N", 0.0, 0.8333, 0.3871], ["N", 1.0, 0.3333, 0.3871], ["H", 0.3333, 1.0, 0.364], ["H", 0.1667, 0.1667, 0.364], ["H", 0.3333, 0.5, 0.364], ["H", 0.5, 0.8333, 0.364], ["H", 0.6667, 0.6667, 0.364], ["H", 0.6667, 0.1667, 0.364], ["H", 0.8333, 0.5, 0.364], ["H", 0.0, 0.8333, 0.364], ["H", 1.0, 0.3333, 0.364], ["Ga", 0.9984, 0.5021, 0.9995], ["Ga", 0.1688, 0.837, 0.9996], ["Ga", 0.0063, 0.0037, 0.9994], ["Ga", 0.1674, 0.3347, 0.0015], ["Ga", 0.3308, 0.664, 0.9989], ["Ga", 0.3397, 0.1676, 0.996], ["Ga", 0.4986, 0.5007, 0.9997], ["Ga", 0.668, 0.8348, 0.0023], ["Ga", 0.5026, 0.9978, 0.9994], ["Ga", 0.6663, 0.337, 0.9989], ["Ga", 0.8334, 0.6696, 0.0013], ["Ga", 0.8318, 0.1661, 0.0018], ["N", 0.1651, 0.6685, 0.014], ["N", 0.3389, 0.0033, 0.0136], ["N", 0.1744, 0.1688, 0.0137], ["N", 0.333, 0.5005, 0.015], ["N", 0.4978, 0.8303, 0.0146], ["N", 0.4994, 0.3331, 0.0135], ["N", 0.6669, 0.6677, 0.0156], ["N", 0.8379, 0.001, 0.0153], ["N", 0.6657, 0.1695, 0.0138], ["N", 0.8325, 0.5011, 0.0144], ["N", 0.0006, 0.8357, 0.0144], ["N", 0.9977, 0.3354, 0.015], ["Ga", 0.1666, 0.6671, 0.0585], ["Ga", 0.3344, 0.0013, 0.0582], ["Ga", 0.1686, 0.1668, 0.0584], ["Ga", 0.3338, 0.5005, 0.059], ["Ga", 0.499, 0.8326, 0.0589], ["Ga", 0.4993, 0.3327, 0.0582], ["Ga", 0.6665, 0.6663, 0.0594], ["Ga", 0.8346, 1.0, 0.0594], ["Ga", 0.6662, 0.1672, 0.0587], ["Ga", 0.8332, 0.4997, 0.0589], ["Ga", 0.0002, 0.834, 0.0589], ["Ga", 0.9998, 0.334, 0.0592], ["N", 0.0, 0.5, 0.0736], ["N", 0.1667, 0.8333, 0.0736], ["N", 0.0, 0.0, 0.0736], ["N", 0.1667, 0.3333, 0.0736], ["N", 0.3333, 0.6667, 0.0736], ["N", 0.3333, 0.1667, 0.0736], ["N", 0.5, 0.5, 0.0736], ["N", 0.6667, 0.8333, 0.0736], ["N", 0.5, 0.0, 0.0736], ["N", 0.6667, 0.3333, 0.0736], ["N", 0.8333, 0.6667, 0.0736], ["N", 0.8333, 0.1667, 0.0736], ["Ga", 0.0, 0.5, 0.1181], ["Ga", 0.1667, 0.8333, 0.1181], ["Ga", 0.0, 0.0, 0.1181], ["Ga", 0.1667, 0.3333, 0.1181], ["Ga", 0.3333, 0.6667, 0.1181], ["Ga", 0.3333, 0.1667, 0.1181], ["Ga", 0.5, 0.5, 0.1181], ["Ga", 0.6667, 0.8333, 0.1181], ["Ga", 0.5, 0.0, 0.1181], ["Ga", 0.6667, 0.3333, 0.1181], ["Ga", 0.8333, 0.6667, 0.1181], ["Ga", 0.8333, 0.1667, 0.1181], ["N", 0.1667, 0.6667, 0.1326], ["N", 0.3333, 1.0, 0.1326], ["N", 0.1667, 0.1667, 0.1326], ["N", 0.3333, 0.5, 0.1326], ["N", 0.5, 0.8333, 0.1326], ["N", 0.5, 0.3333, 0.1326], ["N", 0.6667, 0.6667, 0.1326], ["N", 0.8333, 1.0, 0.1326], ["N", 0.6667, 0.1667, 0.1326], ["N", 0.8333, 0.5, 0.1326], ["N", 0.0, 0.8333, 0.1326], ["N", 1.0, 0.3333, 0.1326], ["Ga", 0.1667, 0.6667, 0.1771], ["Ga", 0.3333, 1.0, 0.1771], ["Ga", 0.1667, 0.1667, 0.1771], ["Ga", 0.3333, 0.5, 0.1771], ["Ga", 0.5, 0.8333, 0.1771], ["Ga", 0.5, 0.3333, 0.1771], ["Ga", 0.6667, 0.6667, 0.1771], ["Ga", 0.8333, 1.0, 0.1771], ["Ga", 0.6667, 0.1667, 0.1771], ["Ga", 0.8333, 0.5, 0.1771], ["Ga", 0.0, 0.8333, 0.1771], ["Ga", 1.0, 0.3333, 0.1771], ["N", 0.0, 0.5, 0.1917], ["N", 0.1667, 0.8333, 0.1917], ["N", 0.0, 0.0, 0.1917], ["N", 0.1667, 0.3333, 0.1917], ["N", 0.3333, 0.6667, 0.1917], ["N", 0.3333, 0.1667, 0.1917], ["N", 0.5, 0.5, 0.1917], ["N", 0.6667, 0.8333, 0.1917], ["N", 0.5, 0.0, 0.1917], ["N", 0.6667, 0.3333, 0.1917], ["N", 0.8333, 0.6667, 0.1917], ["N", 0.8333, 0.1667, 0.1917], ["Ga", 0.0, 0.5, 0.2362], ["Ga", 0.1667, 0.8333, 0.2362], ["Ga", 0.0, 0.0, 0.2362], ["Ga", 0.1667, 0.3333, 0.2362], ["Ga", 0.3333, 0.6667, 0.2362], ["Ga", 0.3333, 0.1667, 0.2362], ["Ga", 0.5, 0.5, 0.2362], ["Ga", 0.6667, 0.8333, 0.2362], ["Ga", 0.5, 0.0, 0.2362], ["Ga", 0.6667, 0.3333, 0.2362], ["Ga", 0.8333, 0.6667, 0.2362], ["Ga", 0.8333, 0.1667, 0.2362], ["N", 0.1667, 0.6667, 0.2507], ["N", 0.3333, 1.0, 0.2507], ["N", 0.1667, 0.1667, 0.2507], ["N", 0.3333, 0.5, 0.2507], ["N", 0.5, 0.8333, 0.2507], ["N", 0.5, 0.3333, 0.2507], ["N", 0.6667, 0.6667, 0.2507], ["N", 0.8333, 1.0, 0.2507], ["N", 0.6667, 0.1667, 0.2507], ["N", 0.8333, 0.5, 0.2507], ["N", 0.0, 0.8333, 0.2507], ["N", 1.0, 0.3333, 0.2507], ["H", 0.3333, 1.0, 0.2739], ["H", 0.1667, 0.1667, 0.2739], ["H", 0.3333, 0.5, 0.2739], ["H", 0.5, 0.8333, 0.2739], ["H", 0.6667, 0.6667, 0.2739], ["H", 0.6667, 0.1667, 0.2739], ["H", 0.8333, 0.5, 0.2739], ["H", 0.0, 0.8333, 0.2739], ["H", 1.0, 0.3333, 0.2739], ["O", 0.2954, 0.5014, 0.7221], ["O", 0.9595, 0.9915, 0.8039], ["O", 0.7378, 0.2959, 0.7348], ["Al", 0.4643, 0.6314, 0.7011], ["O", 0.6048, 0.4246, 0.775], ["O", 0.7953, 0.1299, 0.8642], ["Zr", 0.6598, 0.1453, 0.7019], ["Al", 0.8291, 0.5151, 0.9416], ["O", 0.53, 0.5622, 0.7322], ["Zr", 0.5585, 0.4056, 0.7094], ["Zr", 0.8648, 0.2344, 0.7612], ["O", 0.8112, 0.6542, 0.9587], ["Al", 0.9847, 0.1641, 0.9437], ["Al", 0.1429, 0.4894, 0.7049], ["O", 0.1842, 0.1685, 0.8945], ["O", 0.0279, 0.5776, 0.8343], ["O", 0.307, 0.9263, 0.9045], ["Al", 0.6606, 0.6691, 0.9466], ["Zr", 0.1755, 0.5531, 0.8629], ["Zr", 0.9775, 0.6963, 0.8757], ["O", 0.4797, 0.8638, 0.7871], ["O", 0.5084, 0.611, 0.7872], ["O", 0.9297, 0.0949, 0.7485], ["Al", 0.467, 0.9924, 0.9235], ["O", 0.1565, 0.2384, 0.8367], ["Al", 0.6573, 0.5464, 0.884], ["O", 0.5088, 0.3832, 0.9004], ["O", 0.3305, 0.7489, 0.8497], ["O", 0.6464, 0.7793, 0.679], ["O", 0.0242, 0.3535, 0.8553], ["O", 0.0131, 0.5178, 0.6812], ["Zr", 0.4608, 0.7087, 0.8183], ["O", 0.286, 0.6275, 0.9586], ["Al", 0.3658, 0.5275, 0.7588], ["O", 0.8853, 0.7432, 0.7809], ["O", 0.1372, 0.1034, 0.7255], ["O", 0.3795, 0.2222, 0.8334], ["O", 0.6792, 0.0523, 0.7397], ["O", 0.1725, 0.8805, 0.9599], ["O", 0.2019, 0.8442, 0.6818], ["O", 0.1584, 0.885, 0.8512], ["O", 0.3676, 0.9461, 0.7356], ["O", 0.6645, 0.6876, 0.9071], ["O", 0.6728, 0.3644, 0.9557], ["Zr", 0.1643, 0.9953, 0.9281], ["Zr", 0.4007, 0.2518, 0.7787], ["Al", 0.3708, 0.9346, 0.7765], ["O", 0.997, 0.2813, 0.9144], ["O", 0.8659, 0.6973, 0.6785], ["O", 0.6378, 0.3126, 0.68], ["Zr", 0.6983, 0.6607, 0.7641], ["O", 0.5943, 0.9597, 0.9041], ["Al", 0.1876, 0.374, 0.8073], ["O", 0.6612, 0.8456, 0.8382], ["O", 0.0285, 0.3584, 0.7946], ["O", 0.0394, 0.0441, 0.9571], ["O", 0.8233, 0.1269, 0.9606], ["O", 0.4661, 0.1084, 0.7929], ["O", 0.8056, 0.6937, 0.8606], ["O", 0.3274, 0.1582, 0.6772], ["Al", 0.7866, 0.9576, 0.8097], ["Zr", 0.1345, 0.0425, 0.829], ["O", 0.268, 0.5832, 0.7845], ["O", 0.9527, 0.5524, 0.7554], ["Zr", 0.018, 0.1723, 0.7062], ["O", 0.8233, 0.1552, 0.6803], ["O", 0.4768, 0.025, 0.8542], ["O", 0.6702, 0.2664, 0.8494], ["O", 0.8509, 0.0073, 0.913], ["Al", 0.6957, 0.9792, 0.9389], ["O", 0.1264, 0.3246, 0.9609], ["Zr", 0.1437, 0.4881, 0.9329], ["O", 0.1785, 0.6592, 0.7231], ["Zr", 0.8509, 0.2923, 0.8296], ["O", 0.3033, 0.5008, 0.835], ["O", 0.8129, 0.8158, 0.7307], ["O", 0.5333, 0.9805, 0.9584], ["Zr", 0.0055, 0.1804, 0.8777], ["O", 0.3433, 0.671, 0.6784], ["O", 0.1362, 0.342, 0.6785], ["Al", 0.6361, 0.1159, 0.878], ["O", 0.011, 0.3391, 0.7275], ["O", 0.5153, 0.5194, 0.959], ["O", 0.564, 0.1686, 0.9098], ["O", 0.796, 0.35, 0.7911], ["O", 0.6752, 0.8286, 0.9595], ["Zr", 0.9933, 0.658, 0.7131], ["O", 0.075, 0.8506, 0.7308], ["Al", 0.3428, 0.804, 0.7065], ["Zr", 0.2574, 0.0261, 0.7112], ["O", 0.4236, 0.2295, 0.7338], ["O", 0.3688, 0.1695, 0.9523], ["O", 0.0079, 0.8375, 0.9052], ["O", 0.9533, 0.9864, 0.8588], ["O", 0.4784, 0.7745, 0.7266], ["Al", 0.5905, 0.8848, 0.7551], ["O", 0.2075, 0.8086, 0.7894], ["O", 0.2913, 0.3567, 0.7782], ["O", 0.5316, 0.5286, 0.8556], ["O", 0.7928, 0.1172, 0.8034], ["O", 0.7076, 0.8552, 0.777], ["Zr", 0.7715, 0.8562, 0.8783], ["O", 0.8054, 0.531, 0.9019], ["O", 0.4898, 0.9805, 0.6813], ["O", 0.2009, 0.0635, 0.7846], ["O", 0.9736, 0.5012, 0.9563], ["O", 0.9485, 0.9861, 0.6784], ["O", 0.7533, 0.5395, 0.7282], ["Al", 0.3128, 0.8906, 0.865], ["Zr", 0.3533, 0.3709, 0.8688], ["Al", 0.8137, 0.8177, 0.6918], ["O", 0.4898, 0.4949, 0.6781], ["Al", 0.5058, 0.1671, 0.8315], ["O", 0.258, 0.4721, 0.8944], ["Zr", 0.0968, 0.6092, 0.7886], ["Al", 0.7641, 0.4328, 0.7601], ["O", 0.0963, 0.6064, 0.8979], ["Zr", 0.9892, 0.9429, 0.7594], ["Al", 0.5229, 0.2842, 0.9306]]}, "structure_after_r2scan": {"lattice_angstrom": [[9.567, 5.524, 0.0], [-9.567, 5.524, 0.0], [0.0, 0.0, 43.986]], "sites_fractional": [["Ga", 0.0011, 0.5002, 0.64], ["Ga", 0.1725, 0.8356, 0.6401], ["Ga", 0.9964, 0.999, 0.637], ["Ga", 0.1658, 0.3363, 0.6376], ["Ga", 0.3331, 0.667, 0.6373], ["Ga", 0.3314, 0.1651, 0.6363], ["Ga", 0.4999, 0.4986, 0.6366], ["Ga", 0.661, 0.826, 0.638], ["Ga", 0.4958, 0.9947, 0.639], ["Ga", 0.6623, 0.3312, 0.638], ["Ga", 0.8388, 0.6682, 0.6373], ["Ga", 0.8326, 0.1644, 0.6379], ["N", 0.1661, 0.667, 0.6239], ["N", 0.3346, 0.9987, 0.623], ["N", 0.163, 0.1673, 0.6235], ["N", 0.3333, 0.5003, 0.6231], ["N", 0.5001, 0.8327, 0.6231], ["N", 0.4987, 0.3323, 0.6226], ["N", 0.6694, 0.6641, 0.6227], ["N", 0.8274, 0.996, 0.6231], ["N", 0.664, 0.164, 0.6246], ["N", 0.8329, 0.4977, 0.6246], ["N", 0.0064, 0.8368, 0.6236], ["N", 0.9966, 0.3331, 0.6235], ["Ga", 0.1664, 0.667, 0.5795], ["Ga", 0.3333, 0.999, 0.579], ["Ga", 0.1659, 0.167, 0.579], ["Ga", 0.3332, 0.5001, 0.5788], ["Ga", 0.5003, 0.8337, 0.5789], ["Ga", 0.5001, 0.3334, 0.5786], ["Ga", 0.6674, 0.6666, 0.5787], ["Ga", 0.8321, 0.9994, 0.5789], ["Ga", 0.666, 0.1659, 0.5795], ["Ga", 0.8337, 0.4997, 0.5795], ["Ga", 0.0019, 0.8342, 0.5791], ["Ga", 0.9994, 0.3338, 0.5792], ["N", 0.0, 0.5, 0.5643], ["N", 0.1667, 0.8333, 0.5643], ["N", 0.0, 0.0, 0.5643], ["N", 0.1667, 0.3333, 0.5643], ["N", 0.3333, 0.6667, 0.5643], ["N", 0.3333, 0.1667, 0.5643], ["N", 0.5, 0.5, 0.5643], ["N", 0.6667, 0.8333, 0.5643], ["N", 0.5, 0.0, 0.5643], ["N", 0.6667, 0.3333, 0.5643], ["N", 0.8333, 0.6667, 0.5643], ["N", 0.8333, 0.1667, 0.5643], ["Ga", 0.0, 0.5, 0.5198], ["Ga", 0.1667, 0.8333, 0.5198], ["Ga", 0.0, 0.0, 0.5198], ["Ga", 0.1667, 0.3333, 0.5198], ["Ga", 0.3333, 0.6667, 0.5198], ["Ga", 0.3333, 0.1667, 0.5198], ["Ga", 0.5, 0.5, 0.5198], ["Ga", 0.6667, 0.8333, 0.5198], ["Ga", 0.5, 0.0, 0.5198], ["Ga", 0.6667, 0.3333, 0.5198], ["Ga", 0.8333, 0.6667, 0.5198], ["Ga", 0.8333, 0.1667, 0.5198], ["N", 0.1667, 0.6667, 0.5052], ["N", 0.3333, 1.0, 0.5052], ["N", 0.1667, 0.1667, 0.5052], ["N", 0.3333, 0.5, 0.5052], ["N", 0.5, 0.8333, 0.5052], ["N", 0.5, 0.3333, 0.5052], ["N", 0.6667, 0.6667, 0.5052], ["N", 0.8333, 1.0, 0.5052], ["N", 0.6667, 0.1667, 0.5052], ["N", 0.8333, 0.5, 0.5052], ["N", 0.0, 0.8333, 0.5052], ["N", 1.0, 0.3333, 0.5052], ["Ga", 0.1667, 0.6667, 0.4607], ["Ga", 0.3333, 1.0, 0.4607], ["Ga", 0.1667, 0.1667, 0.4607], ["Ga", 0.3333, 0.5, 0.4607], ["Ga", 0.5, 0.8333, 0.4607], ["Ga", 0.5, 0.3333, 0.4607], ["Ga", 0.6667, 0.6667, 0.4607], ["Ga", 0.8333, 1.0, 0.4607], ["Ga", 0.6667, 0.1667, 0.4607], ["Ga", 0.8333, 0.5, 0.4607], ["Ga", 0.0, 0.8333, 0.4607], ["Ga", 1.0, 0.3333, 0.4607], ["N", 0.0, 0.5, 0.4462], ["N", 0.1667, 0.8333, 0.4462], ["N", 0.0, 0.0, 0.4462], ["N", 0.1667, 0.3333, 0.4462], ["N", 0.3333, 0.6667, 0.4462], ["N", 0.3333, 0.1667, 0.4462], ["N", 0.5, 0.5, 0.4462], ["N", 0.6667, 0.8333, 0.4462], ["N", 0.5, 0.0, 0.4462], ["N", 0.6667, 0.3333, 0.4462], ["N", 0.8333, 0.6667, 0.4462], ["N", 0.8333, 0.1667, 0.4462], ["Ga", 0.0, 0.5, 0.4017], ["Ga", 0.1667, 0.8333, 0.4017], ["Ga", 0.0, 0.0, 0.4017], ["Ga", 0.1667, 0.3333, 0.4017], ["Ga", 0.3333, 0.6667, 0.4017], ["Ga", 0.3333, 0.1667, 0.4017], ["Ga", 0.5, 0.5, 0.4017], ["Ga", 0.6667, 0.8333, 0.4017], ["Ga", 0.5, 0.0, 0.4017], ["Ga", 0.6667, 0.3333, 0.4017], ["Ga", 0.8333, 0.6667, 0.4017], ["Ga", 0.8333, 0.1667, 0.4017], ["N", 0.1667, 0.6667, 0.3871], ["N", 0.3333, 1.0, 0.3871], ["N", 0.1667, 0.1667, 0.3871], ["N", 0.3333, 0.5, 0.3871], ["N", 0.5, 0.8333, 0.3871], ["N", 0.5, 0.3333, 0.3871], ["N", 0.6667, 0.6667, 0.3871], ["N", 0.8333, 1.0, 0.3871], ["N", 0.6667, 0.1667, 0.3871], ["N", 0.8333, 0.5, 0.3871], ["N", 0.0, 0.8333, 0.3871], ["N", 1.0, 0.3333, 0.3871], ["H", 0.3333, 1.0, 0.364], ["H", 0.1667, 0.1667, 0.364], ["H", 0.3333, 0.5, 0.364], ["H", 0.5, 0.8333, 0.364], ["H", 0.6667, 0.6667, 0.364], ["H", 0.6667, 0.1667, 0.364], ["H", 0.8333, 0.5, 0.364], ["H", 0.0, 0.8333, 0.364], ["H", 1.0, 0.3333, 0.364], ["Ga", 0.9983, 0.5012, 0.9998], ["Ga", 0.1673, 0.8363, 0.999], ["Ga", 0.0058, 0.0034, 0.9993], ["Ga", 0.1668, 0.3338, 0.0016], ["Ga", 0.3305, 0.6636, 0.9991], ["Ga", 0.3391, 0.1668, 0.9964], ["Ga", 0.4981, 0.4997, 0.9998], ["Ga", 0.6676, 0.834, 0.002], ["Ga", 0.5019, 0.997, 0.9997], ["Ga", 0.6663, 0.3364, 0.9993], ["Ga", 0.8331, 0.6686, 0.0014], ["Ga", 0.8313, 0.1653, 0.0018], ["N", 0.1648, 0.6686, 0.0139], ["N", 0.3374, 0.0018, 0.0135], ["N", 0.1739, 0.1681, 0.0139], ["N", 0.3327, 0.4997, 0.015], ["N", 0.4981, 0.8296, 0.0147], ["N", 0.4993, 0.3324, 0.0137], ["N", 0.6667, 0.6672, 0.0155], ["N", 0.8373, 0.0002, 0.0152], ["N", 0.6655, 0.1688, 0.014], ["N", 0.8325, 0.5007, 0.0146], ["N", 0.9999, 0.8354, 0.0143], ["N", 0.9972, 0.3345, 0.0151], ["Ga", 0.1665, 0.6672, 0.0585], ["Ga", 0.334, 0.0009, 0.0582], ["Ga", 0.1685, 0.1668, 0.0584], ["Ga", 0.3336, 0.5004, 0.059], ["Ga", 0.4991, 0.8324, 0.059], ["Ga", 0.4992, 0.3326, 0.0583], ["Ga", 0.6665, 0.6665, 0.0594], ["Ga", 0.8345, 0.9998, 0.0593], ["Ga", 0.6661, 0.1672, 0.0587], ["Ga", 0.8332, 0.4998, 0.059], ["Ga", 0.0002, 0.834, 0.0588], ["Ga", 0.9996, 0.3339, 0.0592], ["N", 0.0, 0.5, 0.0736], ["N", 0.1667, 0.8333, 0.0736], ["N", 0.0, 0.0, 0.0736], ["N", 0.1667, 0.3333, 0.0736], ["N", 0.3333, 0.6667, 0.0736], ["N", 0.3333, 0.1667, 0.0736], ["N", 0.5, 0.5, 0.0736], ["N", 0.6667, 0.8333, 0.0736], ["N", 0.5, 0.0, 0.0736], ["N", 0.6667, 0.3333, 0.0736], ["N", 0.8333, 0.6667, 0.0736], ["N", 0.8333, 0.1667, 0.0736], ["Ga", 0.0, 0.5, 0.1181], ["Ga", 0.1667, 0.8333, 0.1181], ["Ga", 0.0, 0.0, 0.1181], ["Ga", 0.1667, 0.3333, 0.1181], ["Ga", 0.3333, 0.6667, 0.1181], ["Ga", 0.3333, 0.1667, 0.1181], ["Ga", 0.5, 0.5, 0.1181], ["Ga", 0.6667, 0.8333, 0.1181], ["Ga", 0.5, 0.0, 0.1181], ["Ga", 0.6667, 0.3333, 0.1181], ["Ga", 0.8333, 0.6667, 0.1181], ["Ga", 0.8333, 0.1667, 0.1181], ["N", 0.1667, 0.6667, 0.1326], ["N", 0.3333, 1.0, 0.1326], ["N", 0.1667, 0.1667, 0.1326], ["N", 0.3333, 0.5, 0.1326], ["N", 0.5, 0.8333, 0.1326], ["N", 0.5, 0.3333, 0.1326], ["N", 0.6667, 0.6667, 0.1326], ["N", 0.8333, 1.0, 0.1326], ["N", 0.6667, 0.1667, 0.1326], ["N", 0.8333, 0.5, 0.1326], ["N", 0.0, 0.8333, 0.1326], ["N", 1.0, 0.3333, 0.1326], ["Ga", 0.1667, 0.6667, 0.1771], ["Ga", 0.3333, 1.0, 0.1771], ["Ga", 0.1667, 0.1667, 0.1771], ["Ga", 0.3333, 0.5, 0.1771], ["Ga", 0.5, 0.8333, 0.1771], ["Ga", 0.5, 0.3333, 0.1771], ["Ga", 0.6667, 0.6667, 0.1771], ["Ga", 0.8333, 1.0, 0.1771], ["Ga", 0.6667, 0.1667, 0.1771], ["Ga", 0.8333, 0.5, 0.1771], ["Ga", 0.0, 0.8333, 0.1771], ["Ga", 1.0, 0.3333, 0.1771], ["N", 0.0, 0.5, 0.1917], ["N", 0.1667, 0.8333, 0.1917], ["N", 0.0, 0.0, 0.1917], ["N", 0.1667, 0.3333, 0.1917], ["N", 0.3333, 0.6667, 0.1917], ["N", 0.3333, 0.1667, 0.1917], ["N", 0.5, 0.5, 0.1917], ["N", 0.6667, 0.8333, 0.1917], ["N", 0.5, 0.0, 0.1917], ["N", 0.6667, 0.3333, 0.1917], ["N", 0.8333, 0.6667, 0.1917], ["N", 0.8333, 0.1667, 0.1917], ["Ga", 0.0, 0.5, 0.2362], ["Ga", 0.1667, 0.8333, 0.2362], ["Ga", 0.0, 0.0, 0.2362], ["Ga", 0.1667, 0.3333, 0.2362], ["Ga", 0.3333, 0.6667, 0.2362], ["Ga", 0.3333, 0.1667, 0.2362], ["Ga", 0.5, 0.5, 0.2362], ["Ga", 0.6667, 0.8333, 0.2362], ["Ga", 0.5, 0.0, 0.2362], ["Ga", 0.6667, 0.3333, 0.2362], ["Ga", 0.8333, 0.6667, 0.2362], ["Ga", 0.8333, 0.1667, 0.2362], ["N", 0.1667, 0.6667, 0.2507], ["N", 0.3333, 1.0, 0.2507], ["N", 0.1667, 0.1667, 0.2507], ["N", 0.3333, 0.5, 0.2507], ["N", 0.5, 0.8333, 0.2507], ["N", 0.5, 0.3333, 0.2507], ["N", 0.6667, 0.6667, 0.2507], ["N", 0.8333, 1.0, 0.2507], ["N", 0.6667, 0.1667, 0.2507], ["N", 0.8333, 0.5, 0.2507], ["N", 0.0, 0.8333, 0.2507], ["N", 1.0, 0.3333, 0.2507], ["H", 0.3333, 1.0, 0.2739], ["H", 0.1667, 0.1667, 0.2739], ["H", 0.3333, 0.5, 0.2739], ["H", 0.5, 0.8333, 0.2739], ["H", 0.6667, 0.6667, 0.2739], ["H", 0.6667, 0.1667, 0.2739], ["H", 0.8333, 0.5, 0.2739], ["H", 0.0, 0.8333, 0.2739], ["H", 1.0, 0.3333, 0.2739], ["O", 0.3039, 0.5074, 0.7228], ["O", 0.9717, 0.9999, 0.8037], ["O", 0.7468, 0.3035, 0.735], ["Al", 0.4727, 0.6367, 0.7016], ["O", 0.6135, 0.4325, 0.7746], ["O", 0.8017, 0.143, 0.8652], ["Zr", 0.6629, 0.1492, 0.7029], ["Al", 0.8306, 0.5136, 0.9418], ["O", 0.5385, 0.5688, 0.7327], ["Zr", 0.5686, 0.4138, 0.7104], ["Zr", 0.8739, 0.243, 0.7617], ["O", 0.8113, 0.6524, 0.9588], ["Al", 0.9837, 0.1633, 0.9433], ["Al", 0.152, 0.496, 0.7055], ["O", 0.1863, 0.1711, 0.895], ["O", 0.0418, 0.5945, 0.8354], ["O", 0.3094, 0.932, 0.9049], ["Al", 0.6608, 0.6668, 0.9464], ["Zr", 0.1856, 0.5618, 0.8634], ["Zr", 0.9865, 0.6977, 0.8751], ["O", 0.4912, 0.8732, 0.7884], ["O", 0.5181, 0.6229, 0.7877], ["O", 0.9349, 0.1012, 0.7484], ["Al", 0.4695, 0.9991, 0.9242], ["O", 0.1656, 0.2508, 0.8372], ["Al", 0.6637, 0.5437, 0.8838], ["O", 0.5116, 0.3866, 0.9014], ["O", 0.3416, 0.7588, 0.8511], ["O", 0.6518, 0.782, 0.6795], ["O", 0.0304, 0.3646, 0.8555], ["O", 0.0228, 0.5245, 0.6817], ["Zr", 0.4747, 0.7196, 0.8199], ["O", 0.2876, 0.6274, 0.9588], ["Al", 0.3758, 0.5378, 0.7594], ["O", 0.8935, 0.7487, 0.7811], ["O", 0.1436, 0.1096, 0.7262], ["O", 0.3832, 0.2266, 0.8348], ["O", 0.6847, 0.0592, 0.7409], ["O", 0.1642, 0.8763, 0.9592], ["O", 0.2031, 0.8451, 0.6825], ["O", 0.166, 0.8945, 0.8518], ["O", 0.3769, 0.9536, 0.7363], ["O", 0.6718, 0.6857, 0.907], ["O", 0.6739, 0.3645, 0.9564], ["Zr", 0.1623, 0.9961, 0.9275], ["Zr", 0.4075, 0.259, 0.7784], ["Al", 0.3827, 0.9443, 0.7773], ["O", 0.9976, 0.2838, 0.9148], ["O", 0.8716, 0.7019, 0.6789], ["O", 0.6393, 0.314, 0.6805], ["Zr", 0.7073, 0.6683, 0.7647], ["O", 0.5966, 0.9682, 0.9047], ["Al", 0.1982, 0.3881, 0.8076], ["O", 0.6766, 0.8488, 0.8397], ["O", 0.0366, 0.3691, 0.7954], ["O", 0.0396, 0.0448, 0.9571], ["O", 0.8227, 0.1257, 0.9606], ["O", 0.4751, 0.1184, 0.7936], ["O", 0.8135, 0.6881, 0.8599], ["O", 0.3237, 0.1536, 0.677], ["Al", 0.7996, 0.965, 0.8112], ["Zr", 0.1464, 0.0545, 0.8295], ["O", 0.2755, 0.5898, 0.7854], ["O", 0.9626, 0.5584, 0.7556], ["Zr", 0.0246, 0.1778, 0.7066], ["O", 0.8256, 0.1595, 0.681], ["O", 0.4836, 0.0347, 0.8548], ["O", 0.6761, 0.2776, 0.8501], ["O", 0.8551, 0.0099, 0.9131], ["Al", 0.6958, 0.9786, 0.9386], ["O", 0.1259, 0.324, 0.9611], ["Zr", 0.1449, 0.4884, 0.9332], ["O", 0.1881, 0.666, 0.724], ["Zr", 0.8554, 0.2977, 0.8301], ["O", 0.3143, 0.5123, 0.8359], ["O", 0.8193, 0.8233, 0.7311], ["O", 0.5328, 0.9809, 0.959], ["Zr", 0.0118, 0.1911, 0.8775], ["O", 0.3509, 0.6757, 0.679], ["O", 0.1428, 0.3469, 0.6789], ["Al", 0.6414, 0.1243, 0.8789], ["O", 0.0205, 0.3458, 0.7281], ["O", 0.5165, 0.5169, 0.9591], ["O", 0.5657, 0.1748, 0.9105], ["O", 0.8012, 0.3555, 0.7915], ["O", 0.6746, 0.8267, 0.9591], ["Zr", 0.0028, 0.6651, 0.7132], ["O", 0.0817, 0.8561, 0.7316], ["Al", 0.353, 0.81, 0.7074], ["Zr", 0.2622, 0.0291, 0.7118], ["O", 0.431, 0.2352, 0.7337], ["O", 0.3689, 0.1677, 0.9528], ["O", 0.9994, 0.8462, 0.9029], ["O", 0.9628, 1.0, 0.8575], ["O", 0.4874, 0.7799, 0.7279], ["Al", 0.6011, 0.8921, 0.7562], ["O", 0.2194, 0.8184, 0.79], ["O", 0.3029, 0.3675, 0.7792], ["O", 0.5389, 0.5266, 0.8556], ["O", 0.8048, 0.1242, 0.8044], ["O", 0.7204, 0.8652, 0.778], ["Zr", 0.796, 0.8559, 0.8797], ["O", 0.8122, 0.5313, 0.9022], ["O", 0.4929, 0.9818, 0.682], ["O", 0.2122, 0.0738, 0.785], ["O", 0.9748, 0.5008, 0.9567], ["O", 0.9542, 0.9907, 0.6787], ["O", 0.7639, 0.5481, 0.7285], ["Al", 0.3201, 0.8994, 0.8654], ["Zr", 0.3594, 0.3748, 0.8692], ["Al", 0.8201, 0.8223, 0.6923], ["O", 0.4968, 0.4982, 0.6787], ["Al", 0.5127, 0.1768, 0.8322], ["O", 0.2594, 0.4732, 0.8949], ["Zr", 0.1067, 0.6195, 0.7888], ["Al", 0.774, 0.4409, 0.7603], ["O", 0.1029, 0.6127, 0.8984], ["Zr", 0.9955, 0.9501, 0.7598], ["Al", 0.5226, 0.2872, 0.9316]]}, "definitions": "The barrier for holes is the channel's valence edge less the insulator's, and that for electrons is the insulator's conduction edge less the channel's. By our own rule, the glass's valence edge passes over one filled level for every 20 anions, which in oxides usually puts it 0.2 to 0.7 eV under the highest, and with nitrogen can put it further. Its conduction edge passes over up to as many empty levels that are spread over fewer than ten atoms.", "run_times": ["r²SCAN and HSE06 on the channel's crystal (4 atoms): 11 s on 16 vCPUs (Intel Xeon).", "melt, quench and vibrations of the glass with PET-MAD, 6 runs (110 atoms): 1,083 to 4,447 s each on 4 vCPUs (AMD EPYC, Intel Xeon).", "r²SCAN relaxation of the glass in the DFT code, 6 runs (110 atoms): 102 to 348 s each on 16 vCPUs (AMD EPYC, Intel Xeon).", "levels of the glass in the DFT code, once with HSE06 and twice with dielectric-dependent PBE0, 6 runs (110 atoms): 188 to 1,112 s each on 16 vCPUs (AMD EPYC, Intel Xeon).", "melt and quench of the insulator on the channel with PET-MAD, 10 runs (287 atoms): 659 to 1,828 s each on 16 vCPUs (AMD EPYC, Intel Xeon).", "r²SCAN relaxation of the stack in the DFT code, 10 runs (377 atoms): 297 to 1,353 s each on 16 vCPUs (AMD EPYC, Intel Xeon)."]}